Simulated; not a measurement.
{"material": "amorphous Zr₀.₈Hf₀.₂O₂ on monolayer MoTe₂", "family": "amorphous insulators on monolayer channels", "design": {"channel": "MoTe2", "host": "Zr", "guest": "Hf", "share": 0.2, "nitrogen": 0}, "what": "one cell of amorphous Zr₀.₈Hf₀.₂O₂", "formula": "Hf7Zr28O70", "method": "Quenched from the melt with the learned potential PET-MAD, which also gave the vibrations, and relaxed with its cell in r²SCAN (our DFT code). The gap with vibrations is from one snapshot, so its difference from the gap at rest is noisy. A gap is at Γ. It passes over one filled level for every 20 anions, and up to as many empty ones that are spread over fewer than ten atoms. The optical permittivity is from r²SCAN in VASP.", "check_against_measurements": {"summary": "This method failed its check, against 20 barriers for holes by photoemission on MoS₂ and WS₂ of one or more layers. A change of insulator was 1.31 eV off (root mean square), where 0.5 was allowed and predicting no change gives 1.28. The values were 1.0 eV off, and the worst, one each of TiO₂ and ZnO, 2.5 eV. Three changes of channel on silica were 0.95 eV off, against 0.57. Six conduction edges by internal photoemission were from 0.4 eV too low to 1.4 eV too high. These figures are from before hydrogen was tethered to the anions in the melt. The channel's gap, which the barrier for electrons subtracts, is unchecked, as are the density, the permittivity and the bonds.", "properties": {}}, "caveats": ["By our own rule, a cell is partly crystallised if its cations' strongest Bragg peak is over half a perfect crystal's. Glassy ones have 0.15 to 0.4 of it, and some lie between.", "The hybrid's gaps of these glasses can miss those of real films by about 2 eV either way. Silica's is 9.9 eV against a measured 8.9 (Afanas'ev and Stesmans, 2000)."], "quench_ps": 13.8, "partly_crystallised": false, "density_g_cm3": 5.872, "optical_permittivity_zz": 4.353, "gap_ev": {"r2scan": 4.401, "hse06": 5.493, "dielectric_dependent_pbe0": 6.066, "dielectric_dependent_pbe0_with_vibrations": 5.682}, "cations": {"Hf": {"anions_around": 6.0, "median_bond_angstrom": 2.088}, "Zr": {"anions_around": 6.25, "median_bond_angstrom": 2.119}}, "largest_force_left_ev_angstrom": 0.047, "structure_from_learned_potential": {"lattice_angstrom": [[11.176, 0.0, 0.0], [0.0, 11.176, 0.0], [0.0, 0.0, 11.176]], "sites_fractional": [["O", 0.6067, 0.2891, 0.6903], ["Zr", 0.4534, 0.8566, 0.9987], ["Zr", 0.6961, 0.1109, 0.7175], ["O", 0.6498, 0.6613, 0.6984], ["Hf", 0.1415, 0.2933, 0.0031], ["O", 0.121, 0.5664, 0.1986], ["O", 0.0634, 0.9779, 0.8114], ["Hf", 0.4389, 0.9787, 0.684], ["O", 0.4015, 0.6798, 0.9595], ["O", 0.0318, 0.4386, 0.9768], ["Zr", 0.8393, 0.0409, 0.4253], ["O", 0.8373, 0.3232, 0.1588], ["O", 0.7995, 0.804, 0.1774], ["Zr", 0.0198, 0.1576, 0.2279], ["O", 0.3204, 0.6093, 0.6892], ["O", 0.7221, 0.3825, 0.4493], ["O", 0.7408, 0.145, 0.0265], ["O", 0.8959, 0.0141, 0.2436], ["O", 0.6165, 0.9264, 0.6522], ["Zr", 0.9355, 0.3767, 0.7863], ["O", 0.5836, 0.7993, 0.8801], ["O", 0.8289, 0.4399, 0.6482], ["Zr", 0.7235, 0.2783, 0.3122], ["O", 0.9933, 0.5505, 0.7767], ["O", 0.7856, 0.9863, 0.8204], ["O", 0.8286, 0.5267, 0.2882], ["O", 0.4496, 0.1184, 0.2191], ["Zr", 0.8633, 0.4942, 0.4718], ["O", 0.1058, 0.7758, 0.6131], ["O", 0.2824, 0.3114, 0.8803], ["O", 0.3635, 0.8586, 0.8087], ["Zr", 0.9848, 0.855, 0.1672], ["Zr", 0.4929, 0.5398, 0.0293], ["Zr", 0.7489, 0.8099, 0.8001], ["O", 0.5491, 0.6733, 0.161], ["O", 0.1471, 0.1714, 0.5676], ["O", 0.316, 0.6949, 0.3688], ["O", 0.7905, 0.6537, 0.4863], ["Zr", 0.1783, 0.0253, 0.4672], ["O", 0.322, 0.3224, 0.6008], ["Zr", 0.4625, 0.769, 0.2888], ["O", 0.5391, 0.2499, 0.3839], ["O", 0.0926, 0.3199, 0.1764], ["O", 0.5298, 0.2963, 0.973], ["O", 0.8631, 0.7224, 0.8938], ["O", 0.6868, 0.0868, 0.2996], ["Zr", 0.0116, 0.6416, 0.942], ["Hf", 0.7019, 0.3231, 0.0257], ["O", 0.8331, 0.8131, 0.6449], ["O", 0.1199, 0.9921, 0.2084], ["Zr", 0.4201, 0.3046, 0.2167], ["Zr", 0.9376, 0.0728, 0.8932], ["O", 0.5482, 0.6592, 0.4147], ["O", 0.5847, 0.9194, 0.1023], ["Zr", 0.7443, 0.6346, 0.1702], ["Zr", 0.9743, 0.4581, 0.1839], ["O", 0.786, 0.8715, 0.4307], ["Zr", 0.7421, 0.9962, 0.1279], ["O", 0.2675, 0.9486, 0.6065], ["O", 0.029, 0.7657, 0.3326], ["Zr", 0.1328, 0.5889, 0.6659], ["Zr", 0.4082, 0.1762, 0.9197], ["O", 0.0754, 0.7772, 0.0439], ["O", 0.8475, 0.1988, 0.7787], ["O", 0.1503, 0.7018, 0.8253], ["Zr", 0.9417, 0.7821, 0.5093], ["Zr", 0.6516, 0.7778, 0.5281], ["O", 0.5286, 0.5208, 0.8436], ["O", 0.0618, 0.2412, 0.836], ["Hf", 0.2084, 0.2474, 0.722], ["O", 0.3621, 0.0146, 0.9985], ["O", 0.3296, 0.3522, 0.3642], ["Zr", 0.6593, 0.4659, 0.7233], ["Hf", 0.5108, 0.0625, 0.3793], ["O", 0.9013, 0.5975, 0.088], ["Hf", 0.3998, 0.6094, 0.5195], ["Zr", 0.1403, 0.6212, 0.3584], ["Zr", 0.296, 0.0249, 0.1751], ["O", 0.4616, 0.7644, 0.6017], ["O", 0.2915, 0.2103, 0.0917], ["O", 0.0325, 0.1511, 0.0387], ["O", 0.0337, 0.4336, 0.3798], ["Zr", 0.4684, 0.6851, 0.7789], ["O", 0.5547, 0.8874, 0.3903], ["O", 0.0049, 0.9686, 0.478], ["Zr", 0.4919, 0.3035, 0.5496], ["O", 0.2299, 0.5271, 0.4969], ["O", 0.7328, 0.1167, 0.5441], ["O", 0.6724, 0.5145, 0.0521], ["O", 0.5345, 0.0798, 0.8115], ["Hf", 0.1812, 0.8633, 0.7528], ["O", 0.355, 0.85, 0.1596], ["O", 0.4652, 0.1074, 0.5514], ["O", 0.0985, 0.3919, 0.6489], ["O", 0.8937, 0.954, 0.0267], ["O", 0.8984, 0.2099, 0.3602], ["O", 0.3783, 0.4506, 0.1236], ["O", 0.3191, 0.1117, 0.7652], ["Zr", 0.1778, 0.3351, 0.4605], ["O", 0.6027, 0.3366, 0.1872], ["O", 0.0136, 0.6087, 0.5154], ["O", 0.7687, 0.4033, 0.8688], ["O", 0.5174, 0.4824, 0.5833], ["O", 0.3307, 0.9905, 0.3616], ["O", 0.1581, 0.1745, 0.3488]]}, "structure_after_r2scan": {"lattice_angstrom": [[10.836, -0.055, 0.115], [-0.055, 11.205, 0.144], [0.115, 0.144, 11.471]], "sites_fractional": [["O", 0.6102, 0.2852, 0.6933], ["Zr", 0.4513, 0.8555, 0.9947], ["Zr", 0.7002, 0.1045, 0.717], ["O", 0.6424, 0.657, 0.7025], ["Hf", 0.1504, 0.3042, 0.0024], ["O", 0.1328, 0.5706, 0.2124], ["O", 0.0639, 0.985, 0.8174], ["Hf", 0.4374, 0.9832, 0.6832], ["O", 0.392, 0.6818, 0.9634], ["O", 0.0585, 0.4595, 0.0069], ["Zr", 0.8366, 0.0469, 0.4208], ["O", 0.8469, 0.3196, 0.151], ["O", 0.7933, 0.8029, 0.1853], ["Zr", 0.0207, 0.1602, 0.2221], ["O", 0.3141, 0.6003, 0.6943], ["O", 0.7051, 0.3724, 0.4576], ["O", 0.7605, 0.1453, 0.0172], ["O", 0.8957, 0.0122, 0.2451], ["O", 0.6164, 0.9233, 0.6547], ["Zr", 0.9324, 0.3678, 0.7604], ["O", 0.5824, 0.7913, 0.8803], ["O", 0.8198, 0.4491, 0.6409], ["Zr", 0.7222, 0.2913, 0.306], ["O", 0.0033, 0.5313, 0.7939], ["O", 0.7927, 0.9802, 0.818], ["O", 0.8091, 0.4974, 0.2869], ["O", 0.4511, 0.1183, 0.2167], ["Zr", 0.8524, 0.4963, 0.4674], ["O", 0.0997, 0.7773, 0.6157], ["O", 0.2931, 0.3127, 0.8737], ["O", 0.3599, 0.8583, 0.8064], ["Zr", 0.9861, 0.8505, 0.1673], ["Zr", 0.4909, 0.546, 0.0312], ["Zr", 0.7517, 0.8051, 0.8009], ["O", 0.5451, 0.6679, 0.1667], ["O", 0.1492, 0.1748, 0.5718], ["O", 0.3134, 0.7005, 0.3801], ["O", 0.785, 0.6571, 0.468], ["Zr", 0.1784, 0.0326, 0.472], ["O", 0.3319, 0.3219, 0.5889], ["Zr", 0.4623, 0.7678, 0.2943], ["O", 0.5305, 0.2523, 0.3746], ["O", 0.1053, 0.3193, 0.1785], ["O", 0.5447, 0.2806, 0.9631], ["O", 0.8625, 0.7127, 0.8952], ["O", 0.6851, 0.0938, 0.298], ["Zr", 0.0177, 0.6396, 0.9497], ["Hf", 0.7112, 0.3239, 0.0223], ["O", 0.8279, 0.7942, 0.6433], ["O", 0.1195, 0.995, 0.1986], ["Zr", 0.4125, 0.3018, 0.2125], ["Zr", 0.9369, 0.0795, 0.902], ["O", 0.5465, 0.6578, 0.4182], ["O", 0.589, 0.9228, 0.087], ["Zr", 0.7416, 0.6295, 0.176], ["Zr", 0.9876, 0.4583, 0.1889], ["O", 0.7818, 0.8787, 0.4415], ["Zr", 0.7442, 0.9997, 0.1283], ["O", 0.2657, 0.951, 0.6091], ["O", 0.0261, 0.7656, 0.3343], ["Zr", 0.1241, 0.5922, 0.6688], ["Zr", 0.4115, 0.1734, 0.9154], ["O", 0.0811, 0.7771, 0.0454], ["O", 0.8517, 0.195, 0.7738], ["O", 0.1432, 0.7058, 0.8224], ["Zr", 0.9402, 0.7852, 0.506], ["Zr", 0.6481, 0.7771, 0.5327], ["O", 0.5187, 0.5207, 0.852], ["O", 0.0662, 0.2578, 0.8402], ["Hf", 0.2164, 0.2555, 0.7187], ["O", 0.3579, 0.0108, 0.9945], ["O", 0.3175, 0.3642, 0.3489], ["Zr", 0.6502, 0.4654, 0.7335], ["Hf", 0.5067, 0.0638, 0.3774], ["O", 0.9101, 0.6072, 0.1068], ["Hf", 0.3989, 0.605, 0.5263], ["Zr", 0.1395, 0.6221, 0.3669], ["Zr", 0.2998, 0.0217, 0.1695], ["O", 0.4564, 0.7584, 0.604], ["O", 0.2964, 0.2066, 0.0843], ["O", 0.0349, 0.1612, 0.0381], ["O", 0.0284, 0.4385, 0.3819], ["Zr", 0.4594, 0.6848, 0.7814], ["O", 0.5504, 0.8885, 0.3915], ["O", 0.0036, 0.9707, 0.4777], ["Zr", 0.5158, 0.3039, 0.5439], ["O", 0.2271, 0.5265, 0.503], ["O", 0.7385, 0.1183, 0.5469], ["O", 0.6776, 0.518, 0.0504], ["O", 0.5364, 0.072, 0.8109], ["Hf", 0.1739, 0.8674, 0.7517], ["O", 0.3615, 0.85, 0.1623], ["O", 0.4724, 0.1075, 0.5482], ["O", 0.0901, 0.3879, 0.6395], ["O", 0.897, 0.9521, 0.0308], ["O", 0.8946, 0.2158, 0.353], ["O", 0.3719, 0.439, 0.1055], ["O", 0.3196, 0.1154, 0.7619], ["Zr", 0.177, 0.3358, 0.4603], ["O", 0.6006, 0.3358, 0.1769], ["O", 0.0055, 0.608, 0.521], ["O", 0.7722, 0.4019, 0.8642], ["O", 0.5205, 0.481, 0.5906], ["O", 0.3255, 0.9937, 0.3605], ["O", 0.1506, 0.175, 0.3531]]}, "run_times": ["r²SCAN and HSE06 on the channel in our DFT code, 2 runs (3 to 12 atoms): 17 to 235 s each on 16 vCPUs (AMD EPYC, Intel Xeon).", "melt, quench and vibrations of the glass with PET-MAD, 6 runs (105 atoms): 776 to 2,480 s each on 4 vCPUs (AMD EPYC, Intel Xeon).", "r²SCAN relaxation of the glass in our DFT code, 6 runs (105 atoms): 126 to 591 s each on 16 vCPUs (AMD EPYC, Intel Xeon).", "levels of the glass in our DFT code, once with HSE06 and twice with dielectric-dependent PBE0, 6 runs (105 atoms): 230 to 538 s each on 16 vCPUs (AMD EPYC, Intel Xeon).", "melt and quench of the film with PET-MAD, 16 runs (147 atoms): 1,835 to 2,828 s each on 4 vCPUs (AMD EPYC).", "relaxation of the sheet on the film with PET-MAD and D3, 16 runs (183 atoms): 427 to 853 s each on 4 vCPUs (AMD EPYC).", "r²SCAN+rVV10 relaxation of the stack in our DFT code, 16 runs (183 atoms): 110 to 487 s each on 16 vCPUs (AMD EPYC, Intel Xeon)."]}